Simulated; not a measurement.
{"formula": "As2Se3", "space_group": "Pnma", "property": "point defect", "of": {"defect": "Al on As's site", "site": ["As", "4c", 0.3696, 0.25, 0.9599]}, "method": {"name": "r²SCAN+rVV10 supercell at one k-point, searched from several starting structures in PBEsol, corrected for its size, and set against HSE06's band edges", "program": "VASP 6.6.1, with our DFT code for the band edges and the permittivity, and pydefect 0.10.1 for the correction", "known_error": "This sort of defect wasn't checked systematically, but donors' levels deeper than 0.1 eV were 0.4 eV from measured ones on average, and anion vacancies' 0.6 eV; formation energies were 0.5 eV off for Schottky and Frenkel pairs, nearly all in halides, and a like calculation of neutral oxygen vacancies was 0.8 eV off."}, "caution": "Some of these results are doubtful; see the notes after them.", "structure": {"cell": {"a": 11.735, "b": 3.711, "c": 11.447}, "sites": [["As", "4c", 0.0521, 0.25, 0.1738], ["As", "4c", 0.3696, 0.25, 0.9599], ["Se", "4c", 0.0564, 0.25, 0.6239], ["Se", "4c", 0.2081, 0.25, 0.313], ["Se", "4c", 0.3675, 0.25, 0.5557]], "relaxed_in": "r²SCAN+rVV10", "starting_structure": "a calculated one from the Open Quantum Materials Database"}, "values": {"host_band_gap_eV": 1.28, "stable_charges": [0, -2], "further_charges_may_be_stable": true, "transition_levels": [{"charges": "0/-2", "above_valence_band_eV": 1.14, "below_conduction_band_eV": 0.14}], "formation_energy_with_fermi_level_at_valence_band_top_eV": {"0": 0.48, "-2": 2.76}, "formation_energy_with_fermi_level_in_mid_gap_eV": 0.48, "growth_for_these_energies": {"favours_the_defect": "most", "chemical_potentials_from_elements_at_0_K_eV": {"Al": -2.35, "As": -0.14}, "in_equilibrium_with": ["solid Al₂Se₃ from the Materials Project"]}}, "ground_state": {"method": "r²SCAN+rVV10", "program": "our DFT code", "energy_above_hull_meV_per_atom": 34, "magnetic_order": "none"}, "notes_on_the_results": {"notes": ["The perfect crystal gains by a distortion that a defect or a carrier set off in another calculation, so it is probably unstable at 0 K, and these numbers are for the undistorted form.", "Charges from 0 to −2 were calculated, in a supercell of 60 atoms whose images lie 11.1 Å apart. There, at one mean-value k-point, away from Γ, VASP relaxed eight defect structures with PBEsol, and then, with r²SCAN+rVV10, the best at each charge that the defect held. A relaxation stops, often at its first step in the second functional, once it is predicted to gain under 4 meV more in the first or 8 meV in the second, and that gain is counted. One that runs out of steps may have up to 50 meV left. The size correction (after Kumagai and Oba) uses a static permittivity of 10 to over 200 by axis. Of two sites it is on the one that is lowest at a charge of −2, by 0.34 eV in PBEsol. Its other charges were started only there, and on another site its levels may differ.", "Aligned by the mean electrostatic potential, HSE06's valence-band top lies 0.16 eV below r²SCAN+rVV10's, and its conduction-band bottom 0.23 eV above r²SCAN+rVV10's, whose gap is 0.89 eV with the supercell's settings. Unless it is said below, a deep level stays put while those edges move, so its depth changes by that edge's shift.", "The level (0/−2) is where those two charges cross, but the charge −1 may be stable between them, since not every starting structure settled in the search for a distortion that traps its hole. The charge of 0 may not be stable at all, since the state at a charge of −1 may lie lower.", "At a charge of −2, it has 5 Se at 2.38 to 2.57 Å, where As had 5 Se at 2.39 to 2.78 Å, and lies 0.4 Å off the site. At a charge of 0, it has 5 Se at 2.37 to 2.57 Å, where As had 5 Se at 2.39 to 2.78 Å, and lies 0.4 Å off the site.", "No run was made at a positive charge, since the search stops where PBEsol shows no level of the defect's own for more holes, so such a state isn't ruled out. Not every starting structure settled in the search for a distortion that traps a hole at a charge of −2, so a lower state at a charge of −1 may have been missed.", "These further numbers aren't settled. With a calculated band mass of 0.63 free-electron masses, a hydrogen-like model would bind the hole at a charge of −1 by roughly 0.017 eV.", "The level (0/−2) lies inside r²SCAN's own conduction band, and would leave the gap if it moved with that edge to HSE06's. Only the nearest neighbours are listed, so longer bonds may be left out.", "The remaining notes are on the crystal's structure and ground state.", "The crystal lies 34 meV per atom above another structure of this formula, a measured one (COD 9011471) in space group P2_1/c, whose strongest bonds, judged by their lengths, form layers.", "At its size, the gap in r²SCAN+rVV10 is typically 20 to 40% too narrow, by our tests, and can be under half the real one."]}, "run_times": {"this_property": ["Our DFT code, r²SCAN single point, 2 runs (20 atoms): 15 s (16 k-points) and 38 s (90 k-points) on 4 vCPUs (AMD EPYC).", "Our DFT code, r²SCAN single point with band energies, 3 runs (20 atoms, 48 k-points): from 15 s (bands at 15 k-points) to 61 s (bands at 89 k-points) on 16 vCPUs, summing to 93 s.", "Our DFT code, r²SCAN single point with band energies (20 atoms, 48 k-points, bands at 4 k-points): 29 s on 4 vCPUs (AMD EPYC).", "Our DFT code, HSE06 single point with band energies (20 atoms, 32 k-points, bands at 4 k-points): 4.0 min on 32 vCPUs (AMD EPYC).", "Our DFT code, r²SCAN DFPT Γ-point phonons, permittivity and Born charges with their ground state (20 atoms, 48 k-points, 400-point k-mesh for the field's response in a reduced basis): 48 min on 16 vCPUs (AMD EPYC).", "Our DFT code, r²SCAN DFPT permittivity and Born charges with their ground state (20 atoms, 180 k-points, further k-points of its own for the field's response): 6.8 min on 16 vCPUs (AMD EPYC).", "Our DFT code, r²SCAN DFPT Γ-point phonons with their ground state (20 atoms, 180 k-points): 4.2 min on 16 vCPUs (AMD EPYC).", "pydefect, finite-size charge corrections, 6 runs: 2 to 3 s each on 4 vCPUs (Intel Xeon), summing to 13 s.", "Its runs, timed or not, include those on the perfect crystal, and any on an element, but not those behind its hull of competing phases."]}}